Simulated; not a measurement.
{"formula": "Ni20Zn3P6", "space_group": "Fm-3m", "property": "orbital make-up of the electronic states", "method": {"name": "r²SCAN, with Löwdin's projections of the states", "program": "our DFT code", "known_error": "In our tests on 61 crystals, our DFT code and VASP agreed within 0.05 eV on a centre and 1 point on a share nine times in ten, but another choice of orbitals often changes a share by 10 to 60% of itself, and typically moves a centre by 0.1 eV, or by 0.3 for an early metal's d and 0.7 for a metal's p."}, "notes": ["Our DFT code projects the states on free atoms' orbitals, made orthogonal by Löwdin's method, and our own script averages over energy, so counts and shares are approximate.", "A shell's centre is the mean energy of the middle 80% of its filled states, over all its element's atoms, and its marks are the means around their 10% and 90% points. Its count includes its share of the bonds, so a formally empty shell has one too.", "In our tests against measurement (in arXiv:1505.05245 and arXiv:2007.11150), r²SCAN put the d states of Zn and Cd 1.6 to 3.2 eV too high.", "Energies are from the Fermi level, and states are counted down to −12 eV, or −17 for Zn 3d and P 3p. A shell may have gaps between its marks, so its centre is a mean and needn't be a level. Weight in a distant band can pull a mark far out, and the centre too.", "Densities of states are of both spins, and are converged to about 5%, except beside narrow peaks and in dips. Those at the Fermi level are averaged over about 0.1 eV, so beside a steep edge they take in its tail.", "The rest of the states lies in shells that aren't named, such as most elements' outer s, or in no orbital, as between the atoms. Most metals' empty p shells aren't projected on, so their neighbours' counts and shares take in part of that weight."], "values": {"filled_shells": {"Ni 3d": {"electrons_per_atom": 8.9, "centre_eV": -2.24, "lower_mark_eV": -4.3, "upper_mark_eV": -0.8}, "Zn 3d": {"electrons_per_atom": 10.0, "centre_eV": -7.3, "lower_mark_eV": -7.9, "upper_mark_eV": -6.8}, "P 3p": {"electrons_per_atom": 3.8, "centre_eV": -6.26, "lower_mark_eV": -8.1, "upper_mark_eV": -2.9}}, "states_at_the_fermi_level_per_eV_per_atom": 0.29, "mean_states_per_eV_per_atom_in_ranges_from_the_fermi_level": {"−1.5 to 0 eV": 1.24, "−0.3 to 0 eV": 0.41, "0 to 0.3 eV": 0.39, "0 to 1.5 eV": 0.38}, "shares_at_the_fermi_level_percent": {"Ni 3d": 73, "P 3p": 9, "the rest": 18}, "states_at_the_fermi_level_per_eV_per_atom_of_its_element": {"Ni 3d": 0.3, "Zn 3d": 0.004, "P 3p": 0.13}}, "structure": {"cell": {"a": 10.928}, "sites": [["Ni", "32f", 0.3811, 0.3811, 0.3811], ["Ni", "48h", 0, 0.1734, 0.1734], ["Zn", "4a", 0, 0, 0], ["Zn", "8c", 0.25, 0.25, 0.25], ["P", "24e", 0.2673, 0, 0]], "relaxed_in": "r²SCAN", "starting_structure": "a calculated one from the Alexandria database"}, "ground_state": {"method": "r²SCAN", "program": "our DFT code", "energy_above_hull_meV_per_atom": 21, "magnetic_order": "none"}, "notes_on_the_results": {"notes": ["Within 1.5 eV of the Fermi level the density of states, per eV and atom and averaged over about 0.1 eV, is highest (2.16) at −0.95 eV. Within 1.5 eV of the Fermi level it is lowest (0.21) at the upper end of that range."]}, "run_times": {"this_property": ["Our DFT code, r²SCAN single point with density of states (29 atoms, 6×6×6 k-mesh, 11×11×11 k-mesh for the density of states): 65 s on 16 vCPUs (Intel Xeon)."]}}